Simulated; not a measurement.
{"formula": "Mn2B", "space_group": "I4/mcm", "property": "relaxed structure and ground state", "method": {"name": "PBE", "program": "dft", "in_general": "The crystal is relaxed with density functional theory in a plane-wave PAW code, using PBE, a GGA functional, with spin. DFT starts from a learned potential's guess (PET-MAD or PET-OMat) where that lies near the starting structure, and from the starting structure too where the guess goes far. A few collinear magnetic orders are tried wherever a moment survives, and the relaxation keeps the starting symmetry unless such an order lowers it. All this is at 0 K, for perfectly ordered crystals, without zero-point energy, spin–orbit coupling, a Hubbard U or long-range dispersion forces."}, "values": {"volume_Å3_per_atom": 8.87, "density_g_per_cm3": 7.53, "formation_energy_eV_per_atom": -0.397, "band_gap_eV": 0.0, "magnetic_order": "antiferromagnetic", "net_spin_moment_μB_per_formula_unit": 0.0, "largest_atomic_spin_moment_μB": 1.23}, "structure": {"cell": {"a": 5.064, "c": 4.151}, "sites": [["Mn", "8h", 0.1604, 0.6604, 0], ["B", "4a", 0, 0, 0.25]], "relaxed_in": "PBE", "starting_structure": "a measured one from the Crystallography Open Database", "before_relaxation": {"space_group": "I4/mcm", "cell": {"a": 5.148, "c": 4.208}, "sites": [["Mn", "8h", 0.163, 0.663, 0], ["B", "4a", 0, 0, 0.25]]}}, "measured": ["Measured at an unlisted temperature: a = 5.148 Å and c = 4.208 Å (Acta Chemica Scandinavica, 1950; COD 1511237). The relaxed volume is 4.5% smaller. In the measured cell, the relaxed fractional coordinates put every atom within 0.02 Å of its measured place."], "notes_on_the_results": {"notes": ["Relaxed Mn₂B: space group I4/mcm, 6 atoms in the primitive cell, 8.87 Å³ per atom, 7.53 g/cm³", "Neighbours: Mn has 4 B at 2.17 Å and 11 Mn at 2.30 to 2.69 Å. B has 2 B at 2.08 Å and 8 Mn at 2.17 Å.", "Formation energy: −0.397 eV per atom, from α-Mn (space group I-43m, taken as ferrimagnetic, unlike the real metal) and α-rhombohedral B (space group R-3m).", "Magnetism: antiferromagnetic, with no net moment. Spins are opposed in all of the Mn–Mn pairs at 2.30 Å and in all at 2.44 Å. The spins form alternating (110) layers, 1.3 to 2.3 Å apart. The moments within atomic spheres, whose radii are about 0.4 of each atom's shortest bond and so grow with it, are Mn ±1.23 and 0.00 μB.", "This is the lowest state found from 16 collinear starts. On the structure relaxed from parallel spins, rougher runs with fewer k-points give the states these energies in meV per magnetic atom, by the share of Mn–Mn pairs that are opposed: this order (all at 2.28 Å and all at 2.43 Å), −20; all at 2.28 Å, all at 2.43 Å and half at 2.61 Å, −16.6; none at 2.28 Å, none at 2.43 Å and all at 2.61 Å (0.3 μB on Mn), −1.8; no moments, 0. With each relaxed and with the full k-points, this state lies 24 meV per magnetic atom below the state without moments. The atoms that count as magnetic here are half of the Mn.", "This order strains the crystal by up to 0.3%, which is averaged out in the structure above.", "Band gap (PBE): none, so it is a metal. The density of states at the Fermi level, averaged over about 0.1 eV, is 0.59 per eV per atom."]}, "run_times": {"this_calculation": ["PBE single point, 22 runs: from 3 s (6 atoms, 9×9×9 k-mesh, light settings) to 18 s (6 atoms, 12×12×12 k-mesh, spin-polarised) on 4 vCPUs, summing to 2.6 min.", "PBE relaxation, 5 runs (6 atoms, 9×9×9 k-mesh): from 6 s (8 steps) to 18 s (spin-polarised, 9 steps) on 4 vCPUs (AMD EPYC), summing to 64 s.", "PBE relaxation (6 atoms, 9×9×9 k-mesh, spin-polarised, 8 steps): 6 s on 16 vCPUs (AMD EPYC).", "PBE single point with band energies (6 atoms, 12×12×12 k-mesh, bands at 621 k-points, spin-polarised): 24 s on 16 vCPUs (AMD EPYC).", "Together these used 23 vCPU-minutes."]}}